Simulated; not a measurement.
{"formula": "ZnCr2TiO6", "space_group": "R3", "property": "band gap", "method": {"name": "HSE06, without phonons or spin–orbit coupling", "program": "dft", "known_error": "In our tests on 44 magnetic insulators of 3d metals, HSE06 missed the measured gap, mostly an edge of absorption, by 0.7 eV on average, and was usually too wide."}, "notes": ["The least direct gap is taken within one spin.", "HSE06's band edges were sought on its k-mesh, at points where the ground state's bands lie at or near their edges, and where its own levels pointed to a narrower gap. So a place that symmetry doesn't fix is usually taken from those bands, and is only rough.", "Excitations within a partly filled d shell can absorb light far below this gap.", "Coordinates of k are in the reciprocal axes of the conventional cell.", "The remaining notes are on the crystal's structure and ground state.", "r²SCAN+U can choose the wrong magnetic order, or give one to a crystal that really has none."], "structure": {"cell": {"a": 5.045, "c": 13.645}, "sites": [["Zn", "3a", 0, 0, 0], ["Cr", "3a", 0, 0, 0.2161], ["Cr", "3a", 0, 0, 0.7173], ["Ti", "3a", 0, 0, 0.5135], ["O", "9b", -0.0013, 0.3151, 0.1249], ["O", "9b", 0.0484, 0.6854, 0.2863]], "relaxed_in": "r²SCAN+U (U = 1 eV on Cr and 1.4 eV on Ti)", "starting_structure": "a calculated one from the Alexandria database"}, "values": {"band_gap_eV": 3.81, "gap_type": "between opposite spins", "valence_top_at": "near k = (0, 0, 1)", "conduction_bottom_at": "zone-boundary point k = (0, 0.5, 1)", "least_direct_gap_eV": 3.94, "least_direct_gap_at": "near k = (0, 0, 1.15)", "sizes_of_the_largest_moments_within_atomic_spheres_μB": {"Cr": 2.49}}, "ground_state": {"method": "r²SCAN+U", "program": "dft", "energy_above_hull_meV_per_atom": 70, "band_gap_eV": 2.53, "magnetic_order": "ferromagnetic"}, "notes_on_the_results": {"notes": ["The valence top is in the majority spin, and the conduction bottom in the other."]}, "run_times": {"this_property": ["HSE06 single point with band energies (10 atoms, 4×4×4 k-mesh, bands at 6 k-points, spin-polarised): 32 s on 16 vCPUs (AMD EPYC)."]}}